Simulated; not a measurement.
{"material": "amorphous SiO₂/largely crystalline HfO₂ with an oxide layer of 75% Sc and 25% La", "family": "dipole layers between amorphous silica and largely crystalline hafnia", "design": {"dopant": "La", "codopant": "Sc", "share": 75}, "added_cations_1e14_per_cm2": {"La": 1.81, "Sc": 5.44}, "method": "Learned potentials made this structure. NEP89 quenched the two films, and PET-MAD relaxed them, and then, with every mass set to 25 u, melted the middle of the stack at 5000 K, held it at 3200 K for 4.5 ps, cooled it to 1400 K in 9 ps and then to 100 K, and relaxed it. r²SCAN at 500 eV (PAW, Γ point, dipole correction) then relaxed it for up to 12 steps, towards 0.12 eV/Å. Atoms tagged 0 stayed where the potentials put them, and those tagged 2 moved as one body. The undoped stacks' and crystalline oxides' values were calculated beforehand in the DFT code, with the same PAW files. A threshold shift is the vacuum step of a blank, which is the same stack with a layer of HfO₂, less this stack's.", "check_against_measurements": "This method missed its check: for six elements, differences between mean shifts were 0.32 V off, where 0.25 was allowed and predicting no change gives 0.44. That supports a large change's direction, and not its size. The other quantities are unchecked. Measured with Sc alone, in other stacks: −0.05 V for a whole film of its oxide, with fixed charge taken out (Adachi et al., ECS Transactions 11(4), 157, 2007).", "limits": "There is no silicon channel, gate metal or fixed charge, and the layer was put at the interface by hand. The potentials have no explicit long-range electrostatics. PET-MAD's energies favour large dipoles more than r²SCAN's do, so it probably exaggerates differences between layers. The slab's free faces can set its gap. The melt's height is fixed by an assumed volume for each oxide, which the added thickness mostly repeats.", "note": "This is one small glass. Its step scatters from glass to glass by 0.6 to 1.2 V, depending on the layer, so only the mean of many is a prediction. A state's shares are as the DFT code divides it among the atoms, and another division would give other shares.", "zero_of_the_shifts": "The blank only adds HfO₂ to HfO₂, which should shift nothing, yet its vacuum step lies 0.26 ± 0.05 V from that of the stack with no layer, for an unknown cause. So the zero of these shifts is unsure by about that much, and those from the blank were mostly more negative than the measured ones.", "threshold_shift_of_all_cells_V": {"mean": -0.344, "standard_error": 0.061, "cells": 128, "mean_from_the_stack_with_no_layer": -0.079}, "r2SCAN": {"vacuum_step_hafnia_less_silica_eV": -1.035, "slab_gap_eV": 4.197, "highest_filled_state_shares": {"Si": 0.0, "O": 0.95, "Hf": 0.05, "Sc": 0.0, "La": 0.0}, "lowest_empty_state_shares": {"Si": 0.01, "O": 0.34, "Hf": 0.14, "Sc": 0.42, "La": 0.09}, "threshold_shift_V": -0.358, "largest_force_left_eV_per_angstrom": 0.063, "dopants": {"La": {"effective_coordination_number": 5.87, "oxygen_bond_angstrom": 2.428, "share_of_its_oxygens_on_Si": 0.33, "share_of_its_oxygens_on_Hf": 0.83}, "Sc": {"effective_coordination_number": 4.74, "oxygen_bond_angstrom": 2.074, "share_of_its_oxygens_on_Si": 0.29, "share_of_its_oxygens_on_Hf": 0.62}}, "Si_O_Si_bridges": 43, "oxygens_on_one_Si": 10, "O_O_bonds": 0}, "structure_from_the_learned_potentials": {"cell_angstrom": [10.5, 10.5, 29.0], "elements": "Si O O O O O O O O O Si Si O Si O O O O O Si O O Si Si Si O O Si O O O O O Si Si Si Si O O O Si O Si O O Si O Si O O O O O O O Si Si O O Si O Si Si O O Si O O O O O Si Hf Hf O Hf Hf O O O Hf O Hf O O O O O O O O O O O Hf Hf O O O O O O O O O O O Hf O O O Hf O Hf Hf O Hf O O Hf O Hf Hf O O Hf O O Hf O O Hf Hf O Hf O O O Hf O Hf O O Hf O O O Sc O Sc O O Sc La O O La O Sc Sc O O O Sc", "tags": "01001000000011111010000110011010001111010101011010101011001001100001111011121212221222222221112211222112122112121211121212221112211121211112122111111111111111111111", "positions_angstrom": [[1.001, 0.464, 6.469], [0.741, 9.455, 10.265], [0.733, 9.462, 5.842], [10.414, 1.648, 6.127], [5.548, 6.808, 16.672], [9.079, 9.995, 8.806], [3.467, 5.588, 7.681], [7.79, 6.24, 5.481], [2.524, 7.428, 5.856], [0.857, 7.606, 7.793], [3.625, 1.691, 6.932], [9.263, 5.832, 6.063], [10.445, 1.405, 10.25], [5.144, 8.323, 16.2], [8.857, 0.544, 12.206], [7.34, 4.092, 12.65], [3.864, 3.924, 15.11], [1.061, 4.887, 8.03], [2.718, 8.505, 11.718], [0.24, 6.236, 8.423], [2.949, 3.075, 7.419], [9.174, 3.035, 8.16], [0.988, 7.881, 6.191], [7.897, 5.178, 11.583], [3.698, 3.039, 10.957], [4.939, 6.402, 5.532], [7.831, 2.153, 6.102], [2.522, 0.941, 12.876], [0.134, 6.41, 10.011], [4.55, 7.909, 7.613], [4.808, 2.056, 10.256], [6.599, 3.22, 8.16], [0.977, 0.293, 8.074], [2.572, 4.368, 8.293], [9.341, 1.835, 11.39], [0.021, 0.067, 9.344], [0.237, 6.312, 11.627], [7.42, 8.946, 10.635], [10.41, 6.859, 5.471], [7.126, 6.567, 11.894], [3.802, 6.824, 6.648], [8.119, 2.406, 10.441], [9.294, 2.764, 6.537], [7.838, 4.808, 9.986], [5.089, 1.95, 6.265], [6.41, 7.798, 11.178], [2.95, 3.968, 9.833], [7.906, 3.385, 9.137], [5.519, 1.967, 14.177], [3.947, 0.714, 8.166], [8.668, 7.042, 17.007], [9.305, 6.053, 7.687], [1.522, 5.55, 12.159], [6.349, 5.993, 7.642], [4.266, 3.898, 12.195], [4.11, 9.32, 11.78], [7.565, 9.588, 9.136], [6.233, 4.165, 5.706], [10.038, 2.727, 12.641], [6.339, 5.727, 6.036], [6.504, 0.295, 8.911], [4.974, 0.664, 9.408], [1.183, 9.031, 11.731], [2.498, 0.951, 6.021], [7.126, 8.416, 8.117], [6.422, 2.822, 6.573], [9.533, 4.225, 5.811], [9.413, 5.488, 12.125], [5.595, 7.191, 9.915], [3.855, 0.021, 12.85], [4.463, 9.95, 10.344], [5.906, 7.376, 8.348], [1.557, 3.12, 19.235], [8.776, 3.335, 19.314], [8.542, 9.82, 14.476], [8.741, 6.918, 23.1], [7.146, 5.549, 17.082], [1.737, 8.172, 21.516], [3.607, 6.759, 19.29], [1.741, 0.198, 21.711], [3.49, 9.584, 22.0], [5.24, 8.172, 21.518], [0.022, 5.849, 16.946], [10.493, 5.768, 23.524], [3.49, 2.961, 23.471], [8.74, 5.446, 21.714], [10.49, 8.208, 23.473], [5.238, 2.922, 21.515], [6.986, 2.96, 23.47], [6.99, 8.211, 23.476], [3.491, 0.521, 23.524], [10.396, 4.695, 15.178], [1.824, 9.288, 18.056], [5.091, 9.092, 17.75], [3.49, 4.333, 22.0], [10.49, 9.583, 22.002], [8.606, 9.642, 17.832], [3.169, 0.125, 16.313], [10.491, 2.96, 23.469], [6.989, 0.521, 23.529], [1.741, 2.923, 21.515], [6.929, 9.364, 19.839], [0.028, 4.198, 19.973], [3.491, 5.77, 23.527], [3.49, 3.905, 19.765], [8.739, 8.172, 21.518], [5.242, 0.197, 21.71], [6.759, 0.202, 18.204], [8.478, 1.942, 14.842], [5.239, 5.447, 21.711], [7.415, 1.921, 18.769], [6.99, 9.583, 22.004], [1.215, 10.379, 12.758], [1.742, 6.918, 23.098], [5.34, 3.013, 19.307], [3.767, 2.438, 17.597], [5.262, 7.877, 19.479], [8.739, 0.196, 21.715], [3.535, 9.292, 19.894], [5.241, 1.668, 23.098], [1.874, 6.913, 17.316], [8.74, 1.669, 23.1], [5.24, 6.918, 23.1], [6.988, 5.772, 23.524], [5.924, 1.002, 16.518], [1.845, 8.688, 16.141], [3.677, 8.114, 15.533], [10.491, 0.521, 23.525], [1.741, 1.67, 23.098], [10.438, 6.918, 18.998], [10.391, 9.379, 19.845], [1.802, 7.776, 19.381], [6.989, 4.334, 22.0], [10.165, 2.049, 18.603], [10.491, 4.334, 21.999], [5.705, 4.33, 17.793], [6.96, 4.116, 19.973], [5.125, 0.967, 19.211], [8.727, 8.046, 19.253], [1.743, 5.448, 21.708], [3.456, 0.241, 18.33], [3.486, 8.212, 23.47], [8.739, 2.922, 21.516], [4.092, 1.85, 15.704], [1.891, 1.139, 19.068], [1.391, 4.351, 17.631], [6.99, 6.886, 19.068], [9.184, 8.748, 15.942], [2.538, 2.048, 11.674], [5.561, 3.88, 13.774], [7.122, 4.688, 15.252], [6.254, 9.118, 15.393], [8.736, 3.822, 14.279], [3.594, 5.184, 17.267], [0.223, 7.846, 12.243], [8.867, 4.606, 17.741], [1.726, 4.049, 13.717], [2.387, 1.73, 14.268], [9.793, 0.708, 13.95], [6.886, 0.526, 14.786], [5.355, 8.419, 12.246], [0.258, 10.119, 16.126], [0.281, 7.529, 15.545], [0.136, 0.173, 18.26]]}, "structure_after_r2SCAN": {"cell_angstrom": [10.5, 10.5, 29.0], "elements": "Si O O O O O O O O O Si Si O Si O O O O O Si O O Si Si Si O O Si O O O O O Si Si Si Si O O O Si O Si O O Si O Si O O O O O O O Si Si O O Si O Si Si O O Si O O O O O Si Hf Hf O Hf Hf O O O Hf O Hf O O O O O O O O O O O Hf Hf O O O O O O O O O O O Hf O O O Hf O Hf Hf O Hf O O Hf O Hf Hf O O Hf O O Hf O O Hf Hf O Hf O O O Hf O Hf O O Hf O O O Sc O Sc O O Sc La O O La O Sc Sc O O O Sc", "tags": "01001000000011111010000110011010001111010101011010101011001001100001111011121212221222222221112211222112122112121211121212221112211121211112122111111111111111111111", "positions_angstrom": [[1.001, 0.464, 6.469], [0.718, 9.335, 10.152], [0.733, 9.462, 5.842], [10.414, 1.648, 6.127], [5.291, 6.374, 16.512], [9.079, 9.995, 8.806], [3.467, 5.588, 7.681], [7.79, 6.24, 5.481], [2.524, 7.428, 5.856], [0.857, 7.606, 7.793], [3.625, 1.691, 6.932], [9.263, 5.832, 6.063], [10.47, 1.362, 10.229], [4.987, 7.877, 15.927], [8.83, 0.391, 12.039], [7.261, 3.984, 12.54], [3.73, 3.586, 14.946], [1.061, 4.887, 8.03], [2.706, 8.367, 11.561], [0.24, 6.236, 8.423], [2.949, 3.075, 7.419], [9.174, 3.035, 8.16], [0.988, 7.881, 6.191], [7.865, 5.12, 11.57], [3.645, 2.961, 10.899], [4.939, 6.402, 5.532], [7.831, 2.153, 6.102], [2.408, 0.798, 12.706], [0.111, 6.394, 10.0], [4.55, 7.909, 7.613], [4.811, 2.021, 10.243], [6.599, 3.22, 8.16], [0.977, 0.293, 8.074], [2.572, 4.368, 8.293], [9.309, 1.733, 11.332], [0.023, 0.03, 9.327], [0.206, 6.217, 11.605], [7.412, 8.918, 10.624], [10.41, 6.859, 5.471], [7.14, 6.533, 11.903], [3.802, 6.824, 6.648], [8.112, 2.363, 10.399], [9.294, 2.764, 6.537], [7.824, 4.802, 9.963], [5.089, 1.95, 6.265], [6.428, 7.757, 11.173], [2.913, 3.934, 9.816], [7.906, 3.385, 9.137], [5.427, 1.731, 13.933], [3.947, 0.714, 8.166], [8.438, 6.643, 16.835], [9.305, 6.053, 7.687], [1.502, 5.468, 12.11], [6.349, 5.993, 7.642], [4.144, 3.818, 12.146], [4.077, 9.213, 11.692], [7.565, 9.588, 9.136], [6.233, 4.165, 5.706], [9.949, 2.608, 12.596], [6.339, 5.727, 6.036], [6.504, 0.295, 8.911], [4.975, 0.636, 9.397], [1.167, 8.884, 11.597], [2.498, 0.951, 6.021], [7.126, 8.416, 8.117], [6.422, 2.822, 6.573], [9.533, 4.225, 5.811], [9.392, 5.39, 12.081], [5.605, 7.154, 9.912], [3.749, -0.11, 12.768], [4.468, 9.891, 10.293], [5.906, 7.376, 8.348], [1.34, 2.609, 18.889], [8.561, 2.802, 18.955], [8.323, 9.463, 14.11], [8.517, 6.394, 22.726], [6.915, 5.104, 16.961], [1.513, 7.648, 21.141], [3.37, 6.299, 18.999], [1.516, -0.326, 21.336], [3.266, 9.06, 21.625], [5.016, 7.648, 21.143], [-0.184, 5.443, 16.72], [10.269, 5.244, 23.149], [3.266, 2.438, 23.096], [8.516, 4.922, 21.34], [10.266, 7.684, 23.098], [5.014, 2.398, 21.14], [6.762, 2.436, 23.095], [6.765, 7.687, 23.101], [3.267, -0.003, 23.15], [10.195, 4.333, 14.976], [1.585, 8.847, 17.631], [4.812, 8.672, 17.429], [3.266, 3.809, 21.625], [10.266, 9.059, 21.628], [8.433, 9.221, 17.467], [2.941, -0.262, 15.931], [10.267, 2.436, 23.094], [6.765, -0.003, 23.154], [1.516, 2.399, 21.14], [6.721, 8.861, 19.448], [-0.2, 3.668, 19.611], [3.267, 5.247, 23.152], [3.273, 3.412, 19.415], [8.515, 7.649, 21.143], [5.018, -0.327, 21.336], [6.537, -0.312, 17.814], [8.304, 1.534, 14.687], [5.015, 4.923, 21.336], [7.182, 1.409, 18.386], [6.766, 9.059, 21.63], [1.146, 10.224, 12.594], [1.518, 6.394, 22.723], [5.131, 2.47, 18.966], [3.553, 1.941, 17.321], [5.032, 7.398, 19.112], [8.515, -0.328, 21.34], [3.27, 8.816, 19.522], [5.017, 1.144, 22.723], [1.697, 6.486, 16.939], [8.516, 1.145, 22.725], [5.015, 6.394, 22.726], [6.764, 5.248, 23.15], [5.683, 0.538, 16.161], [1.635, 8.255, 15.737], [3.552, 7.76, 15.171], [10.267, -0.003, 23.15], [1.517, 1.146, 22.723], [10.259, 6.434, 18.704], [10.19, 8.887, 19.461], [1.596, 7.36, 19.016], [6.764, 3.81, 21.625], [9.951, 1.575, 18.164], [10.267, 3.81, 21.624], [5.479, 3.805, 17.467], [6.756, 3.606, 19.595], [4.915, 0.443, 18.854], [8.522, 7.579, 18.876], [1.519, 4.924, 21.333], [3.226, -0.211, 17.946], [3.262, 7.688, 23.095], [8.515, 2.398, 21.141], [3.928, 1.492, 15.411], [1.643, 0.637, 18.72], [1.18, 3.902, 17.33], [6.764, 6.377, 18.821], [8.84, 8.286, 15.574], [2.484, 1.911, 11.522], [5.444, 3.676, 13.687], [6.946, 4.362, 15.086], [6.282, 8.601, 15.31], [8.571, 3.455, 14.167], [3.372, 4.724, 17.075], [0.212, 7.754, 12.213], [8.662, 4.155, 17.451], [1.56, 3.849, 13.576], [2.193, 1.545, 14.097], [9.682, 0.311, 13.861], [6.737, 0.203, 14.46], [5.344, 8.378, 12.224], [0.03, 9.698, 15.666], [-0.005, 7.108, 15.289], [-0.093, -0.3, 17.856]]}, "run_times": ["melt and quench of 2 cells with the learned potential PET-MAD, 64 runs (164 atoms): 1,986 to 5,424 s each on 4 vCPUs (AMD EPYC, Intel Xeon).", "r²SCAN relaxation, 128 runs (164 atoms): 110 to 802 s each on 16 vCPUs (AMD EPYC, Intel Xeon).", "HSE06 single point, 4 runs (164 atoms): 373 to 626 s each on 16 vCPUs (AMD EPYC, Intel Xeon)."]}